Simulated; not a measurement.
{"formula": "RbSrCdBr5", "space_group": "C2/c", "property": "band gap", "method": {"name": "HSE06, without phonons or spin–orbit coupling, but for the values that name the coupling", "program": "dft"}, "notes": ["The change that spin–orbit coupling makes to the gap is from HSE06 made self-consistent with it."], "structure": {"cell": {"a": 9.601, "b": 13.049, "c": 10.466, "beta": 112.29}, "sites": [["Rb", "4e", 0, 0.3541, 0.25], ["Sr", "4a", 0, 0, 0], ["Cd", "4e", 0, 0.6816, 0.25], ["Br", "4e", 0, 0.0994, 0.25], ["Br", "8f", 0.1302, 0.2099, 0.6191], ["Br", "8f", 0.1748, 0.4344, 0.9528]], "relaxed_in": "r²SCAN+rVV10", "starting_structure": "a calculated one from the Alexandria database"}, "values": {"band_gap_eV": 4.6, "gap_type": "direct", "valence_top_at": "Γ", "conduction_bottom_at": "Γ", "least_direct_gap_eV": 4.6, "band_gap_with_spin_orbit_eV": 4.48, "least_direct_gap_with_spin_orbit_eV": 4.48}, "ground_state": {"method": "r²SCAN+rVV10", "program": "dft", "energy_above_hull_meV_per_atom": 80, "band_gap_eV": 3.9, "magnetic_order": "none"}, "notes_on_the_results": {"on_the_method": {"known_error": "In our tests on ten ionic halides to which it gave 4 to 6 eV, HSE06 was 1.1 to 2.6 eV narrower than the measured band gap."}}, "run_times": {"this_property": ["HSE06 single point with band energies, 2 runs (16 atoms): 17 s (12 k-points, bands at 3 k-points) and 25 s (9 k-points, bands at 5 k-points) on 16 vCPUs (Intel Xeon).", "r²SCAN+SOC single point with band energies (16 atoms, 12 k-points, with a search for the band edges over many further k-points): 25 s on 16 vCPUs (Intel Xeon).", "HSE06+SOC single point (16 atoms, 9 k-points): 74 s on 16 vCPUs (Intel Xeon).", "r²SCAN single point (16 atoms, 18 k-points): 12 s on 4 vCPUs (Intel Xeon).", "r²SCAN single point (16 atoms, 84 k-points): 17 s on 16 vCPUs (Intel Xeon).", "r²SCAN single point with band energies (16 atoms, 18 k-points, bands at 58 k-points): 21 s on 16 vCPUs (Intel Xeon).", "r²SCAN single point with band energies (16 atoms, 18 k-points, bands at 5 k-points): 21 s on 4 vCPUs (Intel Xeon).", "Together these used 50 vCPU-minutes."]}}